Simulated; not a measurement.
{"material": "WNi₄ on Si(111)", "family": "metallic compounds on silicon and germanium", "design": {"semiconductor": "Si", "face": "(111)", "contact": "WNi4"}, "name": "WNi₄ on Si(111)", "semiconductor": "Si", "semiconductor_face": "(111)", "contact": "WNi4", "contact_structure": "relaxed from COD 1523560", "contact_space_group": "I4/m", "spin": "none, so any magnetic order is left out", "terminating_element": null, "segregated_element": null, "method": "Periodic cells of alternating semiconductor and contact, each with two interfaces and its own orientation of the contact, which takes the strain. The learned potential PET-MAD chose each cell's endings and arrangement. Our DFT code then relaxed all but the semiconductor's middle in r²SCAN (PAW, 480 eV). A barrier joins r²SCAN's Fermi level to the bulk's HSE06 band edges through the electrostatic potential in that middle, with spin–orbit coupling in the valence edge. It and the interface energy are means of the cell's two interfaces. The interface energy is against the bulk semiconductor and the strained contact, whose strain energy is the learned potential's, at the chemical potentials given, which are in the middle of any range that is left free, and against the pure element for any added atoms. That with no reservoir has each cell at the potentials that favour it least, of those that the two crystals allow. A relaxation has settled once its forces are under 0.12 eV/Å and the next step promises under 0.03 eV, or once they are under 0.35 eV/Å and two steps have gained under 0.03 eV.", "check_against_measurements": {"summary": "This method failed its comparison with measurements on such contacts. Against published barriers of 12 compound contacts on Si and Ge, half of them sputtered nitrides and most with one reading, it was 0.30 eV off (root mean square). The difference between two contacts was 0.36 eV off, which is worse than the 0.26 eV of predicting none, and had the right sign in only 7 of 18 pairs that differ by 0.2 eV or more. Three of the nitrides, including the worst miss, had an amorphous layer at the interface, which the calculation lacks, but it fails without them too. SiGe and interface energies are unchecked. So these values are this method's, and aren't known to be a real contact's.", "properties": {}}, "notes": ["every interface is clean and at 0 K; the search lets the outer 3 to 4 Å of each crystal mix, which for a reactive metal can take up most or all of the contact, as that may be only 11 Å thick", "the search is short and can miss the lowest arrangement, and the barriers have no image lowering or band bending", "the k-mesh is shifted to leave out the zone's centre, so states at a band's very edge aren't sampled; a negative barrier means that the Fermi level lies in the band, and its size is rough", "VASP supplied the band edges' small steps from the k-mesh to the true extrema, and the spin–orbit shift"], "caution": "Some of these results are doubtful; see the notes after them.", "electron_barrier_eV": 0.58, "hole_barrier_eV": 0.54, "hse06_band_gap_eV": 1.12, "interface_energy_J_per_m2": -0.7, "interface_energy_with_no_reservoir_J_per_m2": -0.62, "values_are": "means over the cells", "cells_without_a_result": 0, "barrier_standard_error_eV": 0.08, "barrier_standard_error_is": "from the 0.14 eV by which such a contact's cells usually scatter", "chemical_potentials_against_the_elements_eV": {"Si": 0.0, "W": -0.15, "Ni": -0.04}, "cells": [{"contact_face": "(100)", "contact_strains_percent": [1.5, -5.3], "area_angstrom2": 38.4, "formula": "Ni42Si46W8", "electron_barrier_eV": 0.49, "hole_barrier_eV": 0.63, "interface_energy_J_per_m2": -0.82, "depth_of_the_deepest_atom_whose_bonding_differs_from_the_bulks_angstrom": 3.9, "k_mesh": [6, 6, 1], "largest_force_eV_per_angstrom": 0.076, "relaxation_settled": true, "thickest_mixed_layer_angstrom": 3.4, "contact_atoms": 50, "contact_atoms_over_3.6_angstrom_from_the_semiconductors": 21, "structure_from_the_learned_potential": {"lattice_angstrom": [[0.0, 6.662, 0.0], [-5.77, -3.331, 0.0], [-2.141, -3.795, 36.652]], "species": ["Ni", "Ni", "W", "W", "Ni", "Ni", "Ni", "Ni", "Si", "Ni", "Ni", "Ni", "Si", "Si", "Ni", "Ni", "Si", "Si", "Ni", "Si", "Si", "Si", "Si", "Si", "Si", "Si", "Si", "Si", "Si", "Si", "Si", "Si", "Si", "Si", "Si", "Si", "Si", "Si", "Si", "Si", "Si", "Si", "Si", "Si", "Si", "Si", "Si", "Si", "Si", "Si", "Si", "Si", "Si", "Si", "Si", "Ni", "Si", "Si", "Ni", "Ni", "Si", "Si", "Ni", "Ni", "Ni", "Si", "Ni", "Ni", "W", "W", "Ni", "Ni", "Ni", "Ni", "Ni", "Ni", "Ni", "Ni", "W", "W", "Ni", "Ni", "Ni", "Ni", "Ni", "Ni", "Ni", "Ni", "W", "W", "Ni", "Ni", "Ni", "Ni", "Ni", "Ni"], "cartesian_positions_angstrom": [[-5.623, -3.191, -14.799], [-2.753, 5.081, -14.75], [-2.233, 0.787, -14.27], [-5.042, -0.82, -14.26], [-1.633, 3.124, -13.583], [-4.476, 1.474, -13.564], [-0.985, 5.527, -13.022], [-3.994, 3.804, -12.915], [-0.468, 1.142, -12.486], [-3.299, -0.572, -12.386], [-5.666, 0.075, -11.829], [-2.787, 1.871, -11.715], [-2.197, 4.277, -11.512], [-5.045, 2.343, -11.396], [-1.35, 0.027, -10.68], [-4.877, -2.062, -10.614], [-3.853, 0.278, -10.405], [-1.164, 2.309, -10.199], [-0.558, 4.53, -9.732], [-0.05, 6.662, -8.614], [-1.848, 3.306, -8.121], [-3.758, -0.021, -8.115], [-3.877, 4.362, -7.553], [-5.676, 1.14, -7.445], [-1.807, 1.068, -7.42], [-1.923, 1.11, -5.104], [-3.846, -2.221, -5.104], [0.0, 4.442, -5.104], [0.0, 2.221, -4.318], [-1.923, -1.11, -4.318], [-3.846, 2.221, -4.318], [0.0, 2.221, -1.963], [-1.923, -1.11, -1.963], [-3.846, 2.221, -1.963], [-3.846, 0.0, -1.178], [0.0, 6.662, -1.178], [-1.923, 3.331, -1.178], [-3.846, 0.0, 1.178], [0.0, 6.662, 1.178], [-1.923, 3.331, 1.178], [-1.923, 1.11, 1.963], [-3.846, -2.221, 1.963], [0.0, 4.442, 1.963], [-1.923, 1.11, 4.318], [-3.846, -2.221, 4.318], [0.0, 4.442, 4.318], [0.0, 2.221, 5.104], [-1.923, -1.11, 5.104], [-3.846, 2.221, 5.104], [-3.853, 2.224, 7.384], [-5.742, -1.16, 7.462], [-1.784, -1.048, 7.57], [-1.916, 3.247, 8.133], [-3.947, 0.074, 8.272], [-5.591, 3.357, 8.532], [-3.086, -1.749, 9.306], [-4.784, 1.192, 10.178], [-2.099, 3.123, 10.472], [-1.037, 5.463, 10.737], [-4.636, 3.451, 10.684], [-0.914, 1.082, 11.31], [-3.651, -0.867, 11.33], [-0.151, 3.343, 11.83], [-3.258, 1.583, 11.846], [-2.582, 3.992, 12.483], [-5.483, 2.349, 12.667], [-2.005, -0.304, 12.932], [-4.933, -2.007, 12.949], [-1.463, 2.047, 13.739], [-4.284, 0.273, 13.8], [-0.873, 4.388, 14.22], [-3.786, 2.708, 14.226], [-0.325, 0.062, 14.808], [-3.174, -1.647, 14.825], [-5.488, -1.011, 15.458], [-2.579, 0.675, 15.461], [-2.018, 3.008, 15.987], [-4.907, 1.343, 15.982], [-4.331, 3.678, 16.609], [-1.444, 5.345, 16.612], [-0.872, 1.02, 17.214], [-3.76, -0.642, 17.201], [-3.184, 1.686, 17.757], [-0.294, 3.355, 17.756], [-2.595, 3.999, 18.367], [-5.476, 2.335, 18.362], [-4.895, -1.996, 18.926], [-2.02, -0.336, 18.926], [-1.447, 2.014, 19.518], [-4.327, 0.342, 19.529], [-3.761, 2.683, 20.134], [-0.869, 4.355, 20.121], [-0.3, 0.023, 20.644], [-3.186, -1.636, 20.684], [-5.487, -1.012, 21.294], [-2.582, 0.676, 21.304]]}, "structure_relaxed_in_r2scan": {"lattice_angstrom": [[0.0, 6.662, 0.0], [-5.77, -3.331, 0.0], [-2.139, -3.81, 36.658]], "species": ["Ni", "Ni", "W", "W", "Ni", "Ni", "Ni", "Ni", "Si", "Ni", "Ni", "Ni", "Si", "Si", "Ni", "Ni", "Si", "Si", "Ni", "Si", "Si", "Si", "Si", "Si", "Si", "Si", "Si", "Si", "Si", "Si", "Si", "Si", "Si", "Si", "Si", "Si", "Si", "Si", "Si", "Si", "Si", "Si", "Si", "Si", "Si", "Si", "Si", "Si", "Si", "Si", "Si", "Si", "Si", "Si", "Si", "Ni", "Si", "Si", "Ni", "Ni", "Si", "Si", "Ni", "Ni", "Ni", "Si", "Ni", "Ni", "W", "W", "Ni", "Ni", "Ni", "Ni", "Ni", "Ni", "Ni", "Ni", "W", "W", "Ni", "Ni", "Ni", "Ni", "Ni", "Ni", "Ni", "Ni", "W", "W", "Ni", "Ni", "Ni", "Ni", "Ni", "Ni"], "cartesian_positions_angstrom": [[-5.609, -3.181, -14.799], [-2.721, 5.097, -14.732], [-2.213, 0.799, -14.287], [-5.017, -0.816, -14.27], [-1.611, 3.133, -13.591], [-4.463, 1.476, -13.565], [-0.952, 5.546, -13.015], [-3.983, 3.82, -12.896], [-0.448, 1.139, -12.487], [-3.288, -0.553, -12.4], [-5.653, 0.065, -11.814], [-2.756, 1.857, -11.728], [-2.165, 4.29, -11.538], [-5.02, 2.351, -11.392], [-1.342, 0.02, -10.681], [-4.916, -2.056, -10.595], [-3.844, 0.316, -10.393], [-1.185, 2.324, -10.196], [-0.533, 4.535, -9.702], [-0.096, 6.658, -8.617], [-1.868, 3.278, -8.121], [-3.774, -0.042, -8.119], [-3.89, 4.332, -7.561], [-5.692, 1.099, -7.443], [-1.827, 1.04, -7.404], [-1.923, 1.11, -5.104], [-3.846, -2.221, -5.104], [0.0, 4.442, -5.104], [0.0, 2.221, -4.318], [-1.923, -1.11, -4.318], [-3.846, 2.221, -4.318], [0.0, 2.221, -1.963], [-1.923, -1.11, -1.963], [-3.846, 2.221, -1.963], [-3.846, 0.0, -1.178], [0.0, 6.662, -1.178], [-1.923, 3.331, -1.178], [-3.846, 0.0, 1.178], [0.0, 6.662, 1.178], [-1.923, 3.331, 1.178], [-1.923, 1.11, 1.963], [-3.846, -2.221, 1.963], [0.0, 4.442, 1.963], [-1.923, 1.11, 4.318], [-3.846, -2.221, 4.318], [0.0, 4.442, 4.318], [0.0, 2.221, 5.104], [-1.923, -1.11, 5.104], [-3.846, 2.221, 5.104], [-3.845, 2.25, 7.378], [-5.741, -1.139, 7.471], [-1.796, -1.029, 7.558], [-1.914, 3.274, 8.141], [-3.934, 0.097, 8.244], [-5.604, 3.348, 8.53], [-3.08, -1.719, 9.344], [-4.788, 1.138, 10.16], [-2.098, 3.092, 10.477], [-0.994, 5.459, 10.741], [-4.639, 3.431, 10.673], [-0.922, 1.076, 11.31], [-3.651, -0.857, 11.379], [-0.136, 3.358, 11.845], [-3.309, 1.552, 11.853], [-2.585, 3.99, 12.463], [-5.496, 2.357, 12.699], [-1.981, -0.297, 12.929], [-4.948, -2.013, 12.946], [-1.48, 2.052, 13.751], [-4.277, 0.261, 13.837], [-0.856, 4.368, 14.217], [-3.794, 2.684, 14.227], [-0.323, 0.047, 14.82], [-3.16, -1.662, 14.814], [-5.494, -1.028, 15.444], [-2.57, 0.673, 15.462], [-2.012, 3.016, 15.995], [-4.908, 1.344, 15.998], [-4.326, 3.674, 16.625], [-1.445, 5.341, 16.632], [-0.863, 1.012, 17.213], [-3.762, -0.652, 17.191], [-3.169, 1.679, 17.771], [-0.284, 3.345, 17.776], [-2.596, 4.001, 18.367], [-5.477, 2.335, 18.357], [-4.888, -1.996, 18.94], [-2.009, -0.332, 18.937], [-1.438, 2.012, 19.524], [-4.311, 0.332, 19.528], [-3.75, 2.66, 20.123], [-0.842, 4.346, 20.125], [-0.276, 0.021, 20.665], [-3.161, -1.651, 20.695], [-5.47, -1.016, 21.304], [-2.57, 0.663, 21.313]]}}, {"contact_face": "(110)", "contact_strains_percent": [5.4, 0.4], "area_angstrom2": 89.7, "formula": "Ni98Si121W18", "electron_barrier_eV": 0.68, "hole_barrier_eV": 0.44, "interface_energy_J_per_m2": -1.01, "rough_electron_barriers_at_the_semiconductors_upper_and_lower_faces_from_the_field_in_its_middle_eV": [0.86, 0.51], "k_mesh": [4, 2, 1], "largest_force_eV_per_angstrom": 0.052, "relaxation_settled": true, "thickest_mixed_layer_angstrom": 2.6, "contact_atoms": 116, "contact_atoms_over_3.6_angstrom_from_the_semiconductors": 56, "structure_from_the_learned_potential": {"lattice_angstrom": [[0.0, 6.662, 0.0], [-13.463, -3.331, 0.0], [-5.794, -4.736, 40.481]], "species": ["W", "W", "W", "W", "W", "W", "Ni", "Ni", "Ni", "Ni", "Ni", "Ni", "Ni", "Ni", "Ni", "Ni", "Ni", "Ni", "Ni", "Si", "Ni", "Ni", "Si", "Ni", "Si", "Si", "Si", "Ni", "Si", "Ni", "Ni", "Ni", "Si", "Si", "Ni", "Ni", "Ni", "Ni", "Ni", "Si", "Si", "Si", "Si", "Si", "Si", "Si", "Si", "Si", "Si", "Si", "Si", "Si", "Si", "Si", "Si", "Si", "Si", "Si", "Si", "Si", "Si", "Si", "Si", "Si", "Si", "Si", "Si", "Si", "Si", "Si", "Si", "Si", "Si", "Si", "Si", "Si", "Si", "Si", "Si", "Si", "Si", "Si", "Si", "Si", "Si", "Si", "Si", "Si", "Si", "Si", "Si", "Si", "Si", "Si", "Si", "Si", "Si", "Si", "Si", "Si", "Si", "Si", "Si", "Si", "Si", "Si", "Si", "Si", "Si", "Si", "Si", "Si", "Si", "Si", "Si", "Si", "Si", "Si", "Si", "Si", "Si", "Si", "Si", "Si", "Si", "Si", "Si", "Si", "Si", "Si", "Si", "Si", "Si", "Si", "Si", "Si", "Si", "Si", "Si", "Si", "Si", "Si", "Si", "Ni", "Ni", "Ni", "Ni", "Ni", "Ni", "Si", "Si", "Si", "Si", "Ni", "Ni", "Si", "Si", "Si", "Si", "Ni", "Ni", "Ni", "Ni", "Si", "Ni", "Ni", "Ni", "Ni", "Ni", "Ni", "Ni", "Ni", "Ni", "Ni", "Ni", "Ni", "Ni", "W", "W", "W", "W", "W", "W", "Ni", "Ni", "Ni", "Ni", "Ni", "Ni", "Ni", "Ni", "Ni", "Ni", "Ni", "Ni", "Ni", "Ni", "Ni", "Ni", "Ni", "Ni", "Ni", "Ni", "Ni", "Ni", "Ni", "Ni", "W", "W", "W", "W", "W", "W", "Ni", "Ni", "Ni", "Ni", "Ni", "Ni", "Ni", "Ni", "Ni", "Ni", "Ni", "Ni", "Ni", "Ni", "Ni", "Ni", "Ni", "Ni", "Ni", "Ni", "Ni", "Ni", "Ni", "Ni"], "cartesian_positions_angstrom": [[-2.508, 3.738, -17.221], [-4.765, -0.163, -17.184], [-0.34, 0.974, -17.11], [-11.508, 1.523, -16.965], [-7.13, 2.575, -16.969], [-9.202, -1.396, -16.782], [-2.253, 6.138, -16.406], [-0.083, 3.379, -16.343], [-4.493, 2.228, -16.383], [-11.442, 3.94, -16.253], [-9.012, 1.029, -16.229], [-6.626, 4.975, -16.278], [-4.165, 4.621, -15.626], [-2.128, 1.933, -15.576], [-11.194, -0.291, -15.343], [-6.5, 0.641, -15.516], [0.109, 5.765, -15.36], [-9.466, 3.171, -15.099], [-3.962, 0.332, -14.907], [-5.77, 3.256, -14.83], [-1.844, 4.296, -14.8], [-13.244, -1.78, -14.736], [-1.683, 0.108, -14.202], [-9.584, -1.242, -13.807], [-13.268, 0.43, -14.088], [-11.315, -2.634, -13.976], [-9.435, 0.979, -14.034], [-11.478, 1.817, -13.806], [-7.71, 4.557, -14.315], [-3.833, 2.624, -13.768], [-5.647, -1.181, -13.745], [-7.543, 2.261, -13.851], [-5.587, 1.12, -13.489], [-3.483, 4.871, -13.452], [-1.469, 2.338, -13.13], [-11.714, -0.623, -12.827], [-13.277, 3.396, -12.776], [-7.614, -0.002, -12.819], [-3.39, 0.325, -12.588], [-9.6, -1.119, -11.545], [-11.512, 2.233, -11.56], [-13.445, -1.161, -11.424], [-3.875, 2.35, -11.483], [-1.942, 5.708, -11.35], [-7.703, 2.214, -11.561], [-5.862, -1.099, -11.439], [-1.918, 3.418, -10.746], [-9.605, 3.335, -10.692], [-11.511, 0.068, -10.628], [-5.837, 3.338, -10.625], [-13.429, -3.321, -10.5], [-7.771, 0.05, -10.53], [-4.016, 0.073, -10.461], [-1.903, 3.343, -8.336], [-9.598, 3.318, -8.318], [-11.528, -0.022, -8.272], [-5.771, 3.34, -8.271], [-13.428, 3.306, -8.179], [-7.699, -0.004, -8.205], [-3.833, 0.024, -8.164], [-13.454, 1.075, -7.464], [-9.624, 1.119, -7.465], [-1.892, 1.142, -7.468], [-11.495, -2.233, -7.465], [-3.831, 4.427, -7.476], [-7.695, 4.424, -7.463], [-5.776, 1.133, -7.445], [-7.693, 4.442, -5.104], [-3.846, 4.442, -5.104], [-5.77, 1.11, -5.104], [0.0, 4.442, -5.104], [-1.923, 1.11, -5.104], [-9.616, 1.11, -5.104], [-11.539, -2.221, -5.104], [-5.77, -1.11, -4.318], [-1.923, 5.552, -4.318], [-3.846, 2.221, -4.318], [-11.539, 2.221, -4.318], [0.0, 2.221, -4.318], [-7.693, 2.221, -4.318], [-9.616, -1.11, -4.318], [-5.77, -1.11, -1.963], [-1.923, 5.552, -1.963], [-3.846, 2.221, -1.963], [-11.539, 2.221, -1.963], [0.0, 2.221, -1.963], [-7.693, 2.221, -1.963], [-9.616, -1.11, -1.963], [-3.846, 0.0, -1.178], [0.0, 6.662, -1.178], [-1.923, 3.331, -1.178], [-9.616, 3.331, -1.178], [-11.539, 0.0, -1.178], [-5.77, 3.331, -1.178], [-7.693, 0.0, -1.178], [-3.846, 0.0, 1.178], [0.0, 6.662, 1.178], [-1.923, 3.331, 1.178], [-9.616, 3.331, 1.178], [-11.539, 0.0, 1.178], [-5.77, 3.331, 1.178], [-7.693, 0.0, 1.178], [-1.923, 1.11, 1.963], [-11.539, -2.221, 1.963], [0.0, 4.442, 1.963], [-7.693, 4.442, 1.963], [-9.616, 1.11, 1.963], [-3.846, 4.442, 1.963], [-5.77, 1.11, 1.963], [-1.923, 1.11, 4.318], [-11.539, -2.221, 4.318], [0.0, 4.442, 4.318], [-7.693, 4.442, 4.318], [-9.616, 1.11, 4.318], [-3.846, 4.442, 4.318], [-5.77, 1.11, 4.318], [0.0, 2.221, 5.104], [-9.616, -1.11, 5.104], [-11.539, 2.221, 5.104], [-5.77, -1.11, 5.104], [-7.693, 2.221, 5.104], [-1.923, 5.552, 5.104], [-3.846, 2.221, 5.104], [-7.671, 2.208, 7.419], [-11.541, 2.192, 7.449], [-1.928, 5.512, 7.446], [-5.806, -1.085, 7.47], [-3.772, 2.284, 7.496], [-9.647, -1.071, 7.506], [-0.06, 2.261, 7.49], [-3.843, 0.031, 8.154], [-9.6, 3.325, 8.156], [-13.468, 3.323, 8.152], [-5.757, 3.327, 8.192], [-11.612, 0.003, 8.346], [-7.721, 0.011, 8.392], [-1.898, 3.39, 8.501], [-8.774, 3.097, 10.322], [-13.389, 2.529, 10.358], [-6.283, 3.086, 10.473], [-4.007, 0.127, 10.48], [-7.828, -1.157, 10.541], [-12.48, 0.214, 10.619], [-1.381, 3.995, 10.723], [-7.811, 1.149, 10.86], [-9.906, -1.875, 11.16], [-5.704, 5.21, 11.318], [-1.802, -0.189, 11.404], [-5.33, 1.396, 11.756], [-3.38, 4.849, 11.731], [-11.638, 3.282, 11.716], [-9.919, 0.299, 11.801], [-0.898, 2.054, 11.787], [-11.901, -1.16, 12.281], [-9.571, 2.493, 12.35], [-6.948, 0.04, 12.669], [-3.146, 1.016, 12.672], [-0.671, 4.79, 12.776], [-5.266, 3.572, 12.838], [-11.715, 1.212, 12.997], [-2.553, 3.251, 13.08], [-0.132, 0.414, 13.131], [-7.142, 2.244, 13.242], [-9.429, -1.847, 13.346], [-4.821, -0.567, 13.394], [-7.031, 4.738, 13.869], [-2.414, 5.735, 13.893], [-9.008, 0.585, 13.92], [-0.099, 2.876, 13.935], [-11.296, 3.516, 13.971], [-4.62, 1.832, 14.136], [-11.068, -0.745, 14.699], [-2.071, 1.449, 14.766], [-8.842, 3.107, 14.768], [-4.282, 4.216, 14.853], [-13.294, 1.986, 14.819], [-6.598, 0.37, 14.904], [-10.82, 1.624, 15.5], [-1.825, 3.844, 15.574], [-6.376, 2.802, 15.596], [-13.054, -2.256, 15.564], [-4.04, -0.044, 15.695], [-8.581, -1.13, 15.696], [-6.057, -1.504, 16.361], [-3.804, 2.375, 16.405], [-1.58, -0.402, 16.324], [-12.814, 0.145, 16.313], [-10.587, -2.608, 16.305], [-8.358, 1.281, 16.349], [-8.086, 3.645, 17.17], [-5.808, 0.918, 17.185], [-3.533, 4.752, 17.215], [-1.34, 1.998, 17.157], [-12.551, 2.546, 17.127], [-10.385, -0.212, 17.119], [-5.572, 3.291, 17.938], [-3.288, 0.499, 17.991], [-1.094, 4.392, 17.917], [-12.337, -1.702, 17.895], [-10.119, 2.188, 17.864], [-7.79, -0.583, 17.939], [-7.594, 1.789, 18.726], [-5.299, -0.986, 18.756], [-3.06, 2.882, 18.797], [-0.843, 0.12, 18.737], [-12.106, 0.687, 18.7], [-9.847, -2.077, 18.664], [-5.064, 1.408, 19.529], [-2.799, 5.279, 19.588], [-0.611, 2.528, 19.535], [-11.851, 3.102, 19.478], [-9.613, 0.328, 19.439], [-7.324, 4.19, 19.489], [-4.796, 3.818, 20.308], [-2.563, 1.024, 20.367], [-0.356, 4.93, 20.314], [-11.601, -1.162, 20.25], [-9.379, 2.737, 20.232], [-7.066, -0.062, 20.276], [-6.826, 2.324, 21.055], [-4.538, -0.445, 21.155], [-2.296, 3.425, 21.23], [-0.134, 0.657, 21.143], [-11.373, 1.212, 21.038], [-9.121, -1.555, 21.0], [-4.338, 1.958, 21.869], [-2.102, 5.783, 21.968], [-13.354, -0.289, 21.915], [-11.181, 3.638, 21.832], [-8.836, 0.859, 21.743], [-6.534, 4.733, 21.786], [-6.289, 0.486, 22.638], [-4.062, 4.37, 22.724], [-1.904, 1.554, 22.793], [-13.105, 2.071, 22.687], [-10.831, -0.666, 22.571], [-8.593, 3.251, 22.555]]}, "structure_relaxed_in_r2scan": {"lattice_angstrom": [[0.0, 6.662, 0.0], [-13.463, -3.331, 0.0], [-5.77, -4.712, 40.476]], "species": ["W", "W", "W", "W", "W", "W", "Ni", "Ni", "Ni", "Ni", "Ni", "Ni", "Ni", "Ni", "Ni", "Ni", "Ni", "Ni", "Ni", "Si", "Ni", "Ni", "Si", "Ni", "Si", "Si", "Si", "Ni", "Si", "Ni", "Ni", "Ni", "Si", "Si", "Ni", "Ni", "Ni", "Ni", "Ni", "Si", "Si", "Si", "Si", "Si", "Si", "Si", "Si", "Si", "Si", "Si", "Si", "Si", "Si", "Si", "Si", "Si", "Si", "Si", "Si", "Si", "Si", "Si", "Si", "Si", "Si", "Si", "Si", "Si", "Si", "Si", "Si", "Si", "Si", "Si", "Si", "Si", "Si", "Si", "Si", "Si", "Si", "Si", "Si", "Si", "Si", "Si", "Si", "Si", "Si", "Si", "Si", "Si", "Si", "Si", "Si", "Si", "Si", "Si", "Si", "Si", "Si", "Si", "Si", "Si", "Si", "Si", "Si", "Si", "Si", "Si", "Si", "Si", "Si", "Si", "Si", "Si", "Si", "Si", "Si", "Si", "Si", "Si", "Si", "Si", "Si", "Si", "Si", "Si", "Si", "Si", "Si", "Si", "Si", "Si", "Si", "Si", "Si", "Si", "Si", "Si", "Si", "Si", "Si", "Ni", "Ni", "Ni", "Ni", "Ni", "Ni", "Si", "Si", "Si", "Si", "Ni", "Ni", "Si", "Si", "Si", "Si", "Ni", "Ni", "Ni", "Ni", "Si", "Ni", "Ni", "Ni", "Ni", "Ni", "Ni", "Ni", "Ni", "Ni", "Ni", "Ni", "Ni", "Ni", "W", "W", "W", "W", "W", "W", "Ni", "Ni", "Ni", "Ni", "Ni", "Ni", "Ni", "Ni", "Ni", "Ni", "Ni", "Ni", "Ni", "Ni", "Ni", "Ni", "Ni", "Ni", "Ni", "Ni", "Ni", "Ni", "Ni", "Ni", "W", "W", "W", "W", "W", "W", "Ni", "Ni", "Ni", "Ni", "Ni", "Ni", "Ni", "Ni", "Ni", "Ni", "Ni", "Ni", "Ni", "Ni", "Ni", "Ni", "Ni", "Ni", "Ni", "Ni", "Ni", "Ni", "Ni", "Ni"], "cartesian_positions_angstrom": [[-2.522, 3.741, -17.232], [-4.782, -0.18, -17.186], [-0.336, 0.966, -17.127], [-11.516, 1.515, -17.008], [-7.12, 2.549, -17.034], [-9.248, -1.37, -16.882], [-2.264, 6.134, -16.415], [-0.094, 3.368, -16.369], [-4.502, 2.218, -16.39], [-11.436, 3.923, -16.262], [-9.01, 1.037, -16.22], [-6.666, 4.938, -16.266], [-4.179, 4.602, -15.622], [-2.133, 1.942, -15.588], [-11.185, -0.261, -15.343], [-6.493, 0.651, -15.505], [0.126, 5.764, -15.366], [-9.434, 3.22, -15.083], [-3.971, 0.32, -14.904], [-5.78, 3.239, -14.84], [-1.825, 4.306, -14.81], [-13.248, -1.766, -14.757], [-1.669, 0.114, -14.224], [-9.579, -1.201, -13.779], [-13.248, 0.434, -14.12], [-11.307, -2.605, -14.007], [-9.425, 1.019, -14.029], [-11.47, 1.831, -13.814], [-7.707, 4.576, -14.273], [-3.815, 2.608, -13.77], [-5.636, -1.187, -13.719], [-7.529, 2.278, -13.797], [-5.582, 1.106, -13.48], [-3.461, 4.869, -13.474], [-1.443, 2.329, -13.143], [-11.749, -0.632, -12.822], [-13.241, 3.465, -12.786], [-7.613, -0.003, -12.779], [-3.364, 0.298, -12.588], [-9.608, -1.097, -11.536], [-11.506, 2.241, -11.575], [-13.454, -1.17, -11.39], [-3.873, 2.329, -11.471], [-2.017, 5.683, -11.248], [-7.714, 2.218, -11.527], [-5.862, -1.098, -11.431], [-1.925, 3.388, -10.71], [-9.615, 3.355, -10.696], [-11.526, 0.082, -10.625], [-5.834, 3.332, -10.635], [-13.452, -3.357, -10.514], [-7.768, 0.06, -10.506], [-4.031, 0.086, -10.445], [-1.91, 3.34, -8.31], [-9.598, 3.323, -8.319], [-11.529, -0.018, -8.267], [-5.772, 3.344, -8.274], [-13.427, 3.299, -8.185], [-7.697, -0.004, -8.186], [-3.844, 0.028, -8.147], [-13.456, 1.072, -7.462], [-9.626, 1.121, -7.466], [-1.893, 1.131, -7.468], [-11.498, -2.235, -7.47], [-3.836, 4.429, -7.474], [-7.696, 4.421, -7.462], [-5.78, 1.138, -7.439], [-7.693, 4.442, -5.104], [-3.846, 4.442, -5.104], [-5.77, 1.11, -5.104], [0.0, 4.442, -5.104], [-1.923, 1.11, -5.104], [-9.616, 1.11, -5.104], [-11.539, -2.221, -5.104], [-5.77, -1.11, -4.318], [-1.923, 5.552, -4.318], [-3.846, 2.221, -4.318], [-11.539, 2.221, -4.318], [0.0, 2.221, -4.318], [-7.693, 2.221, -4.318], [-9.616, -1.11, -4.318], [-5.77, -1.11, -1.963], [-1.923, 5.552, -1.963], [-3.846, 2.221, -1.963], [-11.539, 2.221, -1.963], [0.0, 2.221, -1.963], [-7.693, 2.221, -1.963], [-9.616, -1.11, -1.963], [-3.846, 0.0, -1.178], [0.0, 6.662, -1.178], [-1.923, 3.331, -1.178], [-9.616, 3.331, -1.178], [-11.539, 0.0, -1.178], [-5.77, 3.331, -1.178], [-7.693, 0.0, -1.178], [-3.846, 0.0, 1.178], [0.0, 6.662, 1.178], [-1.923, 3.331, 1.178], [-9.616, 3.331, 1.178], [-11.539, 0.0, 1.178], [-5.77, 3.331, 1.178], [-7.693, 0.0, 1.178], [-1.923, 1.11, 1.963], [-11.539, -2.221, 1.963], [0.0, 4.442, 1.963], [-7.693, 4.442, 1.963], [-9.616, 1.11, 1.963], [-3.846, 4.442, 1.963], [-5.77, 1.11, 1.963], [-1.923, 1.11, 4.318], [-11.539, -2.221, 4.318], [0.0, 4.442, 4.318], [-7.693, 4.442, 4.318], [-9.616, 1.11, 4.318], [-3.846, 4.442, 4.318], [-5.77, 1.11, 4.318], [0.0, 2.221, 5.104], [-9.616, -1.11, 5.104], [-11.539, 2.221, 5.104], [-5.77, -1.11, 5.104], [-7.693, 2.221, 5.104], [-1.923, 5.552, 5.104], [-3.846, 2.221, 5.104], [-7.675, 2.198, 7.404], [-11.553, 2.198, 7.45], [-1.934, 5.506, 7.451], [-5.818, -1.092, 7.468], [-3.776, 2.28, 7.488], [-9.653, -1.068, 7.513], [-0.076, 2.281, 7.497], [-3.853, 0.022, 8.142], [-9.6, 3.316, 8.124], [-13.481, 3.34, 8.151], [-5.764, 3.311, 8.166], [-11.621, 0.013, 8.355], [-7.726, 0.012, 8.39], [-1.919, 3.392, 8.506], [-8.803, 3.094, 10.301], [-13.383, 2.543, 10.375], [-6.244, 3.068, 10.446], [-4.026, 0.119, 10.47], [-7.798, -1.188, 10.536], [-12.481, 0.211, 10.648], [-1.373, 3.996, 10.729], [-7.822, 1.159, 10.836], [-9.87, -1.862, 11.182], [-5.698, 5.198, 11.337], [-1.814, -0.177, 11.386], [-5.343, 1.386, 11.754], [-3.374, 4.862, 11.749], [-11.578, 3.274, 11.732], [-9.924, 0.29, 11.841], [-0.877, 2.062, 11.836], [-11.881, -1.176, 12.292], [-9.542, 2.482, 12.362], [-6.944, 0.044, 12.673], [-3.157, 1.05, 12.633], [-0.674, 4.775, 12.778], [-5.31, 3.566, 12.853], [-11.753, 1.227, 12.956], [-2.528, 3.272, 13.087], [-0.089, 0.356, 13.068], [-7.132, 2.23, 13.288], [-9.475, -1.84, 13.365], [-4.794, -0.575, 13.387], [-7.069, 4.748, 13.851], [-2.389, 5.761, 13.893], [-9.002, 0.565, 13.936], [-0.089, 2.854, 13.935], [-11.291, 3.51, 14.006], [-4.612, 1.829, 14.123], [-11.066, -0.738, 14.721], [-2.07, 1.444, 14.756], [-8.843, 3.119, 14.784], [-4.276, 4.211, 14.842], [-13.291, 1.982, 14.813], [-6.586, 0.356, 14.906], [-10.82, 1.612, 15.514], [-1.83, 3.84, 15.587], [-6.364, 2.789, 15.619], [-13.074, -2.271, 15.566], [-4.063, -0.046, 15.711], [-8.582, -1.146, 15.726], [-6.054, -1.522, 16.375], [-3.815, 2.365, 16.402], [-1.594, -0.413, 16.326], [-12.829, 0.128, 16.312], [-10.601, -2.618, 16.318], [-8.366, 1.272, 16.347], [-8.073, 3.641, 17.171], [-5.811, 0.912, 17.189], [-3.526, 4.756, 17.204], [-1.338, 1.992, 17.148], [-12.546, 2.545, 17.113], [-10.368, -0.211, 17.123], [-5.568, 3.292, 17.957], [-3.287, 0.505, 17.995], [-1.094, 4.392, 17.926], [-12.345, -1.706, 17.898], [-10.12, 2.186, 17.873], [-7.797, -0.581, 17.939], [-7.584, 1.8, 18.725], [-5.282, -0.973, 18.749], [-3.052, 2.898, 18.782], [-0.833, 0.13, 18.721], [-12.096, 0.69, 18.684], [-9.832, -2.072, 18.662], [-5.055, 1.416, 19.526], [-2.801, 5.292, 19.573], [-0.599, 2.531, 19.521], [-11.847, 3.097, 19.468], [-9.607, 0.33, 19.443], [-7.321, 4.198, 19.487], [-4.796, 3.823, 20.322], [-2.562, 1.029, 20.367], [-0.352, 4.925, 20.305], [-11.601, -1.171, 20.245], [-9.377, 2.733, 20.232], [-7.063, -0.063, 20.28], [-6.817, 2.33, 21.04], [-4.536, -0.446, 21.136], [-2.284, 3.431, 21.188], [-0.122, 0.664, 21.116], [-11.358, 1.219, 21.017], [-9.098, -1.548, 20.989], [-4.326, 1.967, 21.863], [-2.08, 5.806, 21.954], [-13.348, -0.28, 21.913], [-11.163, 3.641, 21.828], [-8.832, 0.876, 21.741], [-6.545, 4.741, 21.781], [-6.271, 0.513, 22.626], [-4.032, 4.385, 22.711], [-1.879, 1.584, 22.785], [-13.071, 2.083, 22.682], [-10.808, -0.64, 22.547], [-8.568, 3.277, 22.55]]}}, {"contact_face": "(101)", "contact_strains_percent": [1.5, -0.3], "area_angstrom2": 76.9, "formula": "Ni82Si90W16", "electron_barrier_eV": 0.57, "hole_barrier_eV": 0.55, "interface_energy_J_per_m2": -0.28, "rough_electron_barriers_at_the_semiconductors_upper_and_lower_faces_from_the_field_in_its_middle_eV": [0.48, 0.66], "depth_of_the_deepest_atom_whose_bonding_differs_from_the_bulks_angstrom": 4.0, "k_mesh": [4, 2, 1], "largest_force_eV_per_angstrom": 0.041, "relaxation_settled": true, "thickest_mixed_layer_angstrom": 2.8, "contact_atoms": 98, "contact_atoms_over_3.6_angstrom_from_the_semiconductors": 52, "structure_from_the_learned_potential": {"lattice_angstrom": [[0.0, 6.662, 0.0], [-11.539, 0.0, 0.0], [1.975, 1.308, 36.677]], "species": ["Ni", "Ni", "Ni", "Ni", "W", "W", "W", "W", "Ni", "Ni", "Ni", "Ni", "Ni", "Ni", "Ni", "Ni", "Si", "Ni", "Ni", "Ni", "Ni", "Ni", "Ni", "Ni", "Si", "Si", "Si", "Si", "Si", "Si", "Ni", "Si", "Si", "Si", "Si", "Ni", "Si", "Si", "Si", "Si", "Si", "Si", "Si", "Si", "Si", "Si", "Si", "Si", "Si", "Si", "Si", "Si", "Si", "Si", "Si", "Si", "Si", "Si", "Si", "Si", "Si", "Si", "Si", "Si", "Si", "Si", "Si", "Si", "Si", "Si", "Si", "Si", "Si", "Si", "Si", "Si", "Si", "Si", "Si", "Si", "Si", "Si", "Si", "Si", "Si", "Si", "Si", "Si", "Si", "Si", "Si", "Si", "Si", "Si", "Si", "Si", "Si", "Si", "Si", "Si", "Si", "Si", "Si", "Si", "Si", "Si", "Si", "Si", "Ni", "Ni", "Si", "Si", "Si", "Si", "Si", "Ni", "Ni", "Si", "Ni", "Ni", "Ni", "Ni", "Si", "Ni", "Ni", "Ni", "Ni", "Ni", "Ni", "Ni", "Ni", "Ni", "W", "W", "W", "W", "Ni", "Ni", "Ni", "Ni", "Ni", "Ni", "Ni", "Ni", "Ni", "Ni", "Ni", "Ni", "Ni", "Ni", "Ni", "Ni", "W", "W", "W", "W", "Ni", "Ni", "Ni", "Ni", "Ni", "Ni", "Ni", "Ni", "Ni", "Ni", "Ni", "Ni", "Ni", "Ni", "Ni", "Ni", "W", "W", "W", "W", "Ni", "Ni", "Ni", "Ni", "Ni", "Ni", "Ni", "Ni", "Ni", "Ni", "Ni", "Ni"], "cartesian_positions_angstrom": [[-9.881, 3.892, -14.954], [-1.208, 0.55, -14.861], [-4.104, 3.869, -14.846], [-6.999, 0.533, -14.806], [-7.492, 2.901, -14.338], [-1.812, 2.922, -14.315], [-10.445, 6.268, -14.287], [-4.698, 6.238, -14.272], [-2.409, 5.313, -13.769], [-5.258, 1.946, -13.741], [-8.182, 5.278, -13.699], [-11.048, 1.96, -13.697], [-2.915, 0.985, -13.073], [-0.035, 4.376, -13.073], [-5.814, 4.299, -13.047], [-8.726, 1.102, -12.928], [-9.497, 3.442, -12.786], [-0.713, 0.013, -12.46], [-3.582, 3.267, -12.348], [-6.529, 6.547, -12.33], [-1.107, 2.497, -11.904], [-4.111, 5.614, -11.779], [-6.794, 2.286, -11.735], [-9.708, 5.616, -11.692], [-1.934, 4.741, -11.682], [-4.756, 1.195, -11.676], [-7.566, 4.573, -11.565], [-10.559, 1.184, -11.504], [-5.277, 3.75, -10.77], [-8.049, 0.54, -10.691], [-8.968, 2.801, -10.67], [-11.06, 3.548, -10.677], [-0.098, 5.791, -10.42], [-2.757, 2.52, -10.395], [-3.026, 0.108, -10.249], [-0.921, 1.127, -9.935], [-5.738, 3.404, -8.396], [-9.591, 3.261, -8.425], [-7.74, 0.041, -8.352], [-2.02, 3.288, -8.253], [-11.533, 6.64, -8.128], [-3.862, 6.633, -8.093], [-7.703, 4.461, -7.564], [-0.001, 4.36, -7.512], [-5.813, 1.162, -7.537], [-9.601, 1.119, -7.439], [-1.946, 1.098, -7.406], [-3.886, 4.422, -7.403], [-5.77, 1.11, -5.104], [-7.693, 4.442, -5.104], [-1.923, 1.11, -5.104], [-3.846, 4.442, -5.104], [-9.616, 1.11, -5.104], [0.0, 4.442, -5.104], [-3.846, 2.221, -4.318], [-5.77, 5.552, -4.318], [0.0, 2.221, -4.318], [-1.923, 5.552, -4.318], [-7.693, 2.221, -4.318], [-9.616, 5.552, -4.318], [-3.846, 2.221, -1.963], [-5.77, 5.552, -1.963], [0.0, 2.221, -1.963], [-1.923, 5.552, -1.963], [-7.693, 2.221, -1.963], [-9.616, 5.552, -1.963], [-1.923, 3.331, -1.178], [-3.846, 6.662, -1.178], [-9.616, 3.331, -1.178], [0.0, 6.662, -1.178], [-5.77, 3.331, -1.178], [-7.693, 6.662, -1.178], [-1.923, 3.331, 1.178], [-3.846, 6.662, 1.178], [-9.616, 3.331, 1.178], [0.0, 6.662, 1.178], [-5.77, 3.331, 1.178], [-7.693, 6.662, 1.178], [0.0, 4.442, 1.963], [-1.923, 1.11, 1.963], [-7.693, 4.442, 1.963], [-9.616, 1.11, 1.963], [-3.846, 4.442, 1.963], [-5.77, 1.11, 1.963], [0.0, 4.442, 4.318], [-1.923, 1.11, 4.318], [-7.693, 4.442, 4.318], [-9.616, 1.11, 4.318], [-3.846, 4.442, 4.318], [-5.77, 1.11, 4.318], [-9.616, 5.552, 5.104], [0.0, 2.221, 5.104], [-5.77, 5.552, 5.104], [-7.693, 2.221, 5.104], [-1.923, 5.552, 5.104], [-3.846, 2.221, 5.104], [-3.848, 2.243, 7.423], [-7.84, 2.238, 7.451], [-2.0, 5.579, 7.452], [-9.696, 5.477, 7.455], [-5.851, 5.549, 7.484], [-11.518, 2.186, 7.483], [-1.914, 3.351, 8.134], [-5.729, 3.354, 8.272], [-3.93, 0.051, 8.262], [-0.09, 6.588, 8.392], [-7.781, 6.62, 8.39], [-9.658, 3.29, 8.518], [-6.97, 1.904, 9.484], [-9.78, 5.824, 9.696], [-4.926, 1.054, 10.207], [-10.842, 1.396, 10.218], [-1.386, 3.714, 10.354], [-5.575, 3.682, 10.757], [-2.628, 0.307, 10.835], [-9.108, 2.717, 10.747], [-0.535, 5.945, 10.831], [-8.295, 0.495, 10.82], [-3.35, 2.593, 11.051], [-6.173, 5.976, 11.09], [-3.799, 5.009, 11.593], [-1.006, 1.753, 11.587], [-9.468, 4.842, 11.762], [-6.638, 1.696, 11.796], [-10.203, 0.572, 12.201], [-7.331, 3.989, 12.233], [-4.406, 0.639, 12.351], [-1.61, 4.052, 12.431], [-10.748, 3.062, 12.761], [-7.897, 6.328, 12.885], [-2.089, 6.378, 12.93], [-4.964, 3.051, 12.932], [-5.584, 5.402, 13.457], [-8.489, 2.084, 13.443], [-11.383, 5.41, 13.512], [-2.7, 2.091, 13.527], [-0.382, 1.133, 14.013], [-9.056, 4.44, 14.064], [-3.303, 4.469, 14.094], [-6.174, 1.106, 14.096], [-0.938, 3.468, 14.684], [-9.62, 0.159, 14.636], [-6.756, 3.471, 14.645], [-3.852, 0.144, 14.694], [-1.55, 5.831, 15.274], [-10.201, 2.512, 15.219], [-7.322, 5.824, 15.25], [-4.442, 2.5, 15.273], [-2.109, 1.524, 15.866], [-10.759, 4.866, 15.856], [-7.899, 1.537, 15.829], [-5.016, 4.857, 15.859], [-2.704, 3.902, 16.46], [-11.351, 0.587, 16.434], [-8.464, 3.897, 16.466], [-5.594, 0.564, 16.462], [-0.396, 2.948, 17.044], [-9.058, 6.286, 17.015], [-6.175, 2.943, 17.042], [-3.289, 6.274, 17.049], [-0.964, 5.314, 17.633], [-9.619, 1.979, 17.628], [-6.735, 5.305, 17.632], [-3.853, 1.972, 17.647], [-1.555, 1.002, 18.237], [-10.215, 4.333, 18.233], [-7.331, 1.009, 18.23], [-4.444, 4.326, 18.238], [-2.119, 3.358, 18.835], [-10.781, 0.036, 18.823], [-7.89, 3.362, 18.849], [-5.011, 0.026, 18.844], [-2.705, 5.737, 19.42], [-11.356, 2.404, 19.422], [-8.488, 5.75, 19.372], [-5.593, 2.397, 19.432], [-0.412, 4.783, 20.01], [-9.054, 1.452, 20.031], [-6.175, 4.778, 20.012], [-3.3, 1.442, 20.036], [-0.987, 0.477, 20.603], [-9.636, 3.812, 20.61], [-6.75, 0.482, 20.618], [-3.841, 3.802, 20.597], [-1.55, 2.816, 21.212], [-10.197, 6.17, 21.2], [-7.31, 2.822, 21.252], [-4.441, 6.161, 21.225]]}, "structure_relaxed_in_r2scan": {"lattice_angstrom": [[0.0, 6.662, 0.0], [-11.539, 0.0, 0.0], [1.955, 1.308, 36.679]], "species": ["Ni", "Ni", "Ni", "Ni", "W", "W", "W", "W", "Ni", "Ni", "Ni", "Ni", "Ni", "Ni", "Ni", "Ni", "Si", "Ni", "Ni", "Ni", "Ni", "Ni", "Ni", "Ni", "Si", "Si", "Si", "Si", "Si", "Si", "Ni", "Si", "Si", "Si", "Si", "Ni", "Si", "Si", "Si", "Si", "Si", "Si", "Si", "Si", "Si", "Si", "Si", "Si", "Si", "Si", "Si", "Si", "Si", "Si", "Si", "Si", "Si", "Si", "Si", "Si", "Si", "Si", "Si", "Si", "Si", "Si", "Si", "Si", "Si", "Si", "Si", "Si", "Si", "Si", "Si", "Si", "Si", "Si", "Si", "Si", "Si", "Si", "Si", "Si", "Si", "Si", "Si", "Si", "Si", "Si", "Si", "Si", "Si", "Si", "Si", "Si", "Si", "Si", "Si", "Si", "Si", "Si", "Si", "Si", "Si", "Si", "Si", "Si", "Ni", "Ni", "Si", "Si", "Si", "Si", "Si", "Ni", "Ni", "Si", "Ni", "Ni", "Ni", "Ni", "Si", "Ni", "Ni", "Ni", "Ni", "Ni", "Ni", "Ni", "Ni", "Ni", "W", "W", "W", "W", "Ni", "Ni", "Ni", "Ni", "Ni", "Ni", "Ni", "Ni", "Ni", "Ni", "Ni", "Ni", "Ni", "Ni", "Ni", "Ni", "W", "W", "W", "W", "Ni", "Ni", "Ni", "Ni", "Ni", "Ni", "Ni", "Ni", "Ni", "Ni", "Ni", "Ni", "Ni", "Ni", "Ni", "Ni", "W", "W", "W", "W", "Ni", "Ni", "Ni", "Ni", "Ni", "Ni", "Ni", "Ni", "Ni", "Ni", "Ni", "Ni"], "cartesian_positions_angstrom": [[-9.869, 3.902, -14.95], [-1.209, 0.562, -14.876], [-4.103, 3.878, -14.853], [-7.005, 0.542, -14.806], [-7.49, 2.907, -14.325], [-1.802, 2.934, -14.308], [-10.428, 6.283, -14.302], [-4.699, 6.248, -14.283], [-2.414, 5.326, -13.791], [-5.25, 1.945, -13.737], [-8.164, 5.283, -13.71], [-11.038, 1.964, -13.706], [-2.924, 0.988, -13.094], [-0.044, 4.403, -13.095], [-5.798, 4.299, -13.049], [-8.737, 1.15, -12.915], [-9.534, 3.475, -12.774], [-0.692, 0.032, -12.496], [-3.566, 3.288, -12.328], [-6.534, 6.572, -12.323], [-1.095, 2.532, -11.905], [-4.096, 5.631, -11.785], [-6.786, 2.3, -11.727], [-9.68, 5.647, -11.706], [-1.927, 4.788, -11.712], [-4.749, 1.203, -11.674], [-7.554, 4.567, -11.602], [-10.574, 1.207, -11.516], [-5.257, 3.74, -10.778], [-8.062, 0.544, -10.674], [-8.951, 2.796, -10.669], [-11.042, 3.561, -10.658], [-0.088, 5.779, -10.452], [-2.75, 2.471, -10.382], [-3.063, 0.122, -10.202], [-0.915, 1.092, -9.99], [-5.736, 3.396, -8.394], [-9.573, 3.258, -8.418], [-7.749, 0.024, -8.352], [-2.034, 3.285, -8.243], [-11.543, 6.642, -8.148], [-3.865, 6.619, -8.051], [-7.7, 4.452, -7.555], [0.0, 4.353, -7.528], [-5.823, 1.153, -7.536], [-9.61, 1.112, -7.445], [-1.942, 1.09, -7.395], [-3.894, 4.404, -7.39], [-5.77, 1.11, -5.104], [-7.693, 4.442, -5.104], [-1.923, 1.11, -5.104], [-3.846, 4.442, -5.104], [-9.616, 1.11, -5.104], [0.0, 4.442, -5.104], [-3.846, 2.221, -4.318], [-5.77, 5.552, -4.318], [0.0, 2.221, -4.318], [-1.923, 5.552, -4.318], [-7.693, 2.221, -4.318], [-9.616, 5.552, -4.318], [-3.846, 2.221, -1.963], [-5.77, 5.552, -1.963], [0.0, 2.221, -1.963], [-1.923, 5.552, -1.963], [-7.693, 2.221, -1.963], [-9.616, 5.552, -1.963], [-1.923, 3.331, -1.178], [-3.846, 6.662, -1.178], [-9.616, 3.331, -1.178], [0.0, 6.662, -1.178], [-5.77, 3.331, -1.178], [-7.693, 6.662, -1.178], [-1.923, 3.331, 1.178], [-3.846, 6.662, 1.178], [-9.616, 3.331, 1.178], [0.0, 6.662, 1.178], [-5.77, 3.331, 1.178], [-7.693, 6.662, 1.178], [0.0, 4.442, 1.963], [-1.923, 1.11, 1.963], [-7.693, 4.442, 1.963], [-9.616, 1.11, 1.963], [-3.846, 4.442, 1.963], [-5.77, 1.11, 1.963], [0.0, 4.442, 4.318], [-1.923, 1.11, 4.318], [-7.693, 4.442, 4.318], [-9.616, 1.11, 4.318], [-3.846, 4.442, 4.318], [-5.77, 1.11, 4.318], [-9.616, 5.552, 5.104], [0.0, 2.221, 5.104], [-5.77, 5.552, 5.104], [-7.693, 2.221, 5.104], [-1.923, 5.552, 5.104], [-3.846, 2.221, 5.104], [-3.836, 2.25, 7.419], [-7.802, 2.263, 7.446], [-1.98, 5.594, 7.462], [-9.673, 5.486, 7.458], [-5.852, 5.57, 7.492], [-11.481, 2.213, 7.471], [-1.897, 3.349, 8.128], [-5.712, 3.372, 8.263], [-3.924, 0.061, 8.268], [-0.061, 6.611, 8.363], [-7.78, 6.654, 8.386], [-9.625, 3.307, 8.522], [-6.973, 1.942, 9.498], [-9.781, 5.843, 9.704], [-4.94, 1.016, 10.221], [-10.859, 1.383, 10.247], [-1.372, 3.688, 10.358], [-5.562, 3.666, 10.743], [-2.627, 0.299, 10.852], [-9.134, 2.706, 10.752], [-0.534, 5.921, 10.841], [-8.273, 0.501, 10.824], [-3.351, 2.567, 11.054], [-6.174, 5.946, 11.1], [-3.799, 5.0, 11.596], [-1.009, 1.736, 11.619], [-9.448, 4.818, 11.762], [-6.618, 1.665, 11.82], [-10.189, 0.536, 12.201], [-7.325, 3.961, 12.227], [-4.41, 0.633, 12.368], [-1.624, 4.038, 12.434], [-10.766, 3.055, 12.756], [-7.893, 6.311, 12.889], [-2.101, 6.369, 12.938], [-4.958, 3.053, 12.927], [-5.588, 5.392, 13.473], [-8.494, 2.065, 13.442], [-11.388, 5.397, 13.515], [-2.707, 2.077, 13.548], [-0.366, 1.117, 14.018], [-9.052, 4.433, 14.048], [-3.298, 4.456, 14.1], [-6.167, 1.091, 14.11], [-0.942, 3.459, 14.686], [-9.63, 0.144, 14.644], [-6.767, 3.455, 14.641], [-3.858, 0.132, 14.705], [-1.539, 5.828, 15.273], [-10.202, 2.514, 15.22], [-7.318, 5.816, 15.254], [-4.445, 2.5, 15.27], [-2.121, 1.52, 15.868], [-10.772, 4.869, 15.852], [-7.917, 1.536, 15.832], [-5.034, 4.852, 15.865], [-2.712, 3.893, 16.463], [-11.351, 0.582, 16.441], [-8.466, 3.895, 16.463], [-5.602, 0.557, 16.47], [-0.394, 2.942, 17.042], [-9.049, 6.278, 17.019], [-6.173, 2.935, 17.042], [-3.287, 6.259, 17.052], [-0.981, 5.301, 17.642], [-9.633, 1.975, 17.633], [-6.748, 5.299, 17.651], [-3.869, 1.96, 17.656], [-1.557, 1.005, 18.222], [-10.214, 4.341, 18.218], [-7.33, 1.011, 18.222], [-4.444, 4.329, 18.232], [-2.138, 3.364, 18.837], [-10.796, 0.043, 18.818], [-7.91, 3.367, 18.845], [-5.023, 0.031, 18.846], [-2.713, 5.735, 19.422], [-11.366, 2.411, 19.412], [-8.5, 5.747, 19.378], [-5.603, 2.399, 19.428], [-0.409, 4.784, 20.011], [-9.054, 1.452, 20.022], [-6.174, 4.772, 20.024], [-3.301, 1.439, 20.038], [-1.002, 0.48, 20.597], [-9.658, 3.818, 20.611], [-6.761, 0.483, 20.612], [-3.868, 3.796, 20.608], [-1.553, 2.831, 21.202], [-10.211, 6.185, 21.189], [-7.314, 2.836, 21.242], [-4.449, 6.164, 21.226]]}}], "notes_on_the_results": {"notes": ["in all of its cells the two crystals have mixed, so the interface isn't abrupt: the barrier there is that of the mixed layer found, and not of the contact's own crystal and face, and the interface energy includes the heat of that reaction, as far as this thin cell and short search let it go", "the search could add or remove atoms at the chemical potentials given, as if from a reservoir, and the interface energy includes what that gained; had the two crystals been their only source, with pure elements left over, the same cells would give −0.62 J/m², or less if those elements reacted in turn"]}, "run_times": ["structure search with the learned potential PET-MAD, 8 runs (96 to 237 atoms): 640 to 1,577 s each on 16 vCPUs (AMD EPYC, Intel Xeon).", "r²SCAN relaxation in our DFT code, 3 runs (96 to 237 atoms): 56 to 414 s each on 16 vCPUs (AMD EPYC).", "r²SCAN single point in our DFT code (96 atoms): 880 s on 16 vCPUs (AMD EPYC).", "r²SCAN single point in our DFT code (237 atoms): 129 s on 60 vCPUs (AMD EPYC).", "r²SCAN single point in our DFT code (188 atoms): 244 s on 16 vCPUs (AMD EPYC)."]}